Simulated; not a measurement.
{"formula": "Ni(NH3)6(I3)2", "space_group": "C2/c", "property": "electric field gradients and quadrupole couplings", "method": {"name": "r²SCAN+U+rVV10 (U = 2.4 eV on Ni)", "program": "our DFT code", "known_error": "In our tests on 74 crystals, none a known magnet or with a U, 83 quadrupole couplings lay typically 10% from the measured ones, but small ones can be far off, and in four salts with nearly degenerate d orbitals Fe's Mössbauer splittings were mostly 1.6 to 3 times too large."}, "notes": ["The gradients are for atoms at rest. Vzz is the tensor's principal value of largest size. A coupling is the size of eQVzz/h, for the isotope's tabulated quadrupole moment Q (Stone, IAEA, INDC(NDS)-0833, 2021). A site's number counts its element's sites in the structure's order.", "Spin–orbit coupling is left out, which can move the gradients at and beside I. In our tests it moved some heavy elements' by next to nothing, and Bi's in Bi₂Se₃ by over half.", "The gradient at Ni is less sure than the known error says. In our repeats of gradients over 0.3 × 10²¹ V/m² that passed our other checks, our DFT code's and VASP's sizes differed by over a quarter at 17 of 48 sites of Ni and 12 of 44 of Ir, against 4% of all others.", "The gradients are those of the magnetic state, whose order, uneven filling of the orbitals or slight distortion can give a site a gradient or an asymmetry that the structure's symmetry forbids. Where it makes a site's atoms differ, the largest is given. An NQR line leaves out the hyperfine field of that order, which would split it.", "Our tests had no ²H, and no ¹⁴N in a molecule. Where water or a CH₃, NH₃ or NH₄ group turns, a measured coupling is an average, and can be far smaller.", "The remaining notes are on the crystal's structure and ground state.", "In our tests on oxides of divalent Mn or Ni, the gap in r²SCAN with a U was mostly too narrow, by up to 1.8 eV.", "With spin–orbit coupling a gap in r²SCAN+U+rVV10 is usually too narrow, so it needn't be nearer the real one than the gap without.", "r²SCAN+U+rVV10 can choose the wrong magnetic order, or give one to a crystal that really has none."], "caution": "The crystal's structure or ground state is in some doubt; see the notes after the results.", "values": {"sites": {"Ni": {"Vzz_1e21_V_per_m2": 1.31, "asymmetry": 0.02, "isotope": "61Ni", "quadrupole_coupling_size_MHz": 5.12, "highest_NQR_line_MHz": 2.56}, "N1": {"Vzz_1e21_V_per_m2": -6.11, "asymmetry": 0.06, "isotope": "14N", "quadrupole_coupling_size_MHz": 3.02, "highest_NQR_line_MHz": 2.31}, "N2": {"Vzz_1e21_V_per_m2": -6.04, "asymmetry": 0.01, "isotope": "14N", "quadrupole_coupling_size_MHz": 2.98, "highest_NQR_line_MHz": 2.24}, "N3": {"Vzz_1e21_V_per_m2": -6.32, "asymmetry": 0.05, "isotope": "14N", "quadrupole_coupling_size_MHz": 3.13, "highest_NQR_line_MHz": 2.39}, "H1": {"Vzz_1e21_V_per_m2": 3.47, "asymmetry": 0.09, "isotope": "2H", "quadrupole_coupling_size_MHz": 0.24, "highest_NQR_line_MHz": 0.185}, "H2": {"Vzz_1e21_V_per_m2": 3.53, "asymmetry": 0.08, "isotope": "2H", "quadrupole_coupling_size_MHz": 0.244, "highest_NQR_line_MHz": 0.188}, "H3": {"Vzz_1e21_V_per_m2": 3.52, "asymmetry": 0.08, "isotope": "2H", "quadrupole_coupling_size_MHz": 0.244, "highest_NQR_line_MHz": 0.188}, "H4": {"Vzz_1e21_V_per_m2": 3.55, "asymmetry": 0.08, "isotope": "2H", "quadrupole_coupling_size_MHz": 0.245, "highest_NQR_line_MHz": 0.189}, "H5": {"Vzz_1e21_V_per_m2": 3.54, "asymmetry": 0.08, "isotope": "2H", "quadrupole_coupling_size_MHz": 0.245, "highest_NQR_line_MHz": 0.189}, "H6": {"Vzz_1e21_V_per_m2": 3.54, "asymmetry": 0.08, "isotope": "2H", "quadrupole_coupling_size_MHz": 0.244, "highest_NQR_line_MHz": 0.188}, "H7": {"Vzz_1e21_V_per_m2": 3.54, "asymmetry": 0.08, "isotope": "2H", "quadrupole_coupling_size_MHz": 0.244, "highest_NQR_line_MHz": 0.188}, "H8": {"Vzz_1e21_V_per_m2": 3.6, "asymmetry": 0.08, "isotope": "2H", "quadrupole_coupling_size_MHz": 0.249, "highest_NQR_line_MHz": 0.192}, "H9": {"Vzz_1e21_V_per_m2": 3.48, "asymmetry": 0.08, "isotope": "2H", "quadrupole_coupling_size_MHz": 0.24, "highest_NQR_line_MHz": 0.185}, "I1": {"Vzz_1e21_V_per_m2": 141, "asymmetry": 0.07, "Vzz_axis": "towards a neighbouring I", "isotope": "127I", "quadrupole_coupling_size_MHz": 2343, "highest_NQR_line_MHz": 702}, "I2": {"Vzz_1e21_V_per_m2": 144, "asymmetry": 0.01, "Vzz_axis": "towards a neighbouring I", "isotope": "127I", "quadrupole_coupling_size_MHz": 2390, "highest_NQR_line_MHz": 717}, "I3": {"Vzz_1e21_V_per_m2": 68.7, "asymmetry": 0.1, "Vzz_axis": "towards a neighbouring I", "isotope": "127I", "quadrupole_coupling_size_MHz": 1143, "highest_NQR_line_MHz": 342}, "I4": {"Vzz_1e21_V_per_m2": 67.3, "asymmetry": 0.07, "Vzz_axis": "towards a neighbouring I", "isotope": "127I", "quadrupole_coupling_size_MHz": 1120, "highest_NQR_line_MHz": 336}}}, "structure": {"cell": {"a": 14.948, "b": 15.045, "c": 8.636, "beta": 101.36}, "sites": [["Ni", "4c", 0.25, 0.25, 0], ["N", "8f", 0.1327, 0.3266, 0.89], ["N", "8f", 0.1927, 0.1315, 0.8873], ["N", "8f", 0.1873, 0.222, 0.1952], ["H", "8f", 0.0749, 0.2893, 0.8781], ["H", "8f", 0.1357, 0.3497, 0.7802], ["H", "8f", 0.129, 0.2571, 0.1952], ["H", "8f", 0.1237, 0.1339, 0.8516], ["H", "8f", 0.1221, 0.3811, 0.954], ["H", "8f", 0.2061, 0.0774, 0.959], ["H", "8f", 0.2288, 0.2356, 0.301], ["H", "8f", 0.1684, 0.1574, 0.2018], ["H", "8f", 0.2173, 0.1162, 0.7886], ["I", "4a", 0, 0, 0], ["I", "4e", 0, 0.4293, 0.25], ["I", "8f", 0.0558, 0.1876, 0.509], ["I", "8f", 0.1794, 0.4237, 0.4635]], "relaxed_in": "r²SCAN+U+rVV10 (U = 2.4 eV on Ni)", "starting_structure": "a calculated one from the Materials Project"}, "ground_state": {"method": "r²SCAN+U+rVV10", "program": "our DFT code", "energy_above_hull_meV_per_atom": 51, "magnetic_order": "antiferromagnetic", "kind_of_order_is_decided_in_this_method": false}, "notes_on_the_results": {"notes": ["By Löwdin's projections, I1's p orbital along the axis of Vzz holds 1.09 electrons, and the two across it 1.97 each on average; I2's p orbital along the axis of Vzz holds 1.07 electrons, and the two across it 1.97 each on average; I3's p orbital along the axis of Vzz holds 1.47 electrons, and the two across it 1.94 each on average. These counts move charge from anions to cations, so they compare only between sites with like neighbours, and to about 0.03 electron. In our tests such counts followed large changes of a gradient, but not always those of about 10%.", "The remaining notes are on the crystal's structure and ground state.", "The magnetic order is undecided, since the lowest states are too close to rank with confidence. The spins lie 7.9 Å or more apart and hardly couple, so they would be paramagnetic at all but the lowest temperatures.", "The ground state's band edges weren't searched for again with spin–orbit coupling, so its gap with that may be too wide."]}, "run_times": {"this_property": ["Our DFT code, r²SCAN+U+rVV10 single point with electric field gradients (62 atoms, 48 k-points, spin-polarised): 6.4 min on 16 vCPUs (Intel Xeon).", "Our DFT code, r²SCAN+U+rVV10 single point (62 atoms, 48 k-points, spin-polarised): 5.0 min on 16 vCPUs (Intel Xeon).", "Together these used 3.0 vCPU-hours."]}}